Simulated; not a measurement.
{"material": "Fm-3m ErAs(100) on P4₂/mnm TaO₂(110)", "family": "joints between two conductors", "design": {"substrate": "TaO2", "film": "ErAs", "fit": 1}, "method": "One abrupt interface between two stoichiometric slabs in vacuum, at 0 K, with the film strained to the substrate. Indices are on the axes of each space group's standard setting. Each crystal was relaxed beforehand in r²SCAN+rVV10 in VASP. The learned potential PET-MAD ranked its faces and endings, and with D3 chose the arrangement, and but for magnetic metals and some other magnets set the film's thinning and inner displacements and each slab's far face, which DFT holds as they are. r²SCAN+rVV10 in our DFT code (PAW, 480 eV, dipole correction) relaxed up to 6 Å on each side of the interface, and the same atoms of each slab alone, for up to three pairs of endings. The values are those of the pair with the highest work of separation less the cost of its two cuts, which is the potential's less what the bare slabs gain in DFT.", "check_against_measurements": {"summary": "The works were compared with published values for 30 pairs. The 6 pairs of solid elements, whose values rest on estimated surface energies, were 0.27 J/m² off (root mean square), but the 24 of a metal on a carbide, nitride or boride, mostly measured as liquid drops and then raised by 28% (the median by which the solid metals' calculated surface energies exceed their liquids' measured surface tensions), were 1.3 J/m² too high on average, and their differences hardly beat predicting none (1.15 against 1.26 J/m²). The work functions of 41 faces, nearly all of elements, were 0.31 eV off, and 0.11 eV too low on average. Works between other compounds, and the distance, are unchecked. About a fifth of the library was added after this comparison: most of its magnets, ordered alloys and semimetals, every crystal of over 24 atoms, and those with Pr, Nd or a noble gas.", "properties": {"work of separation": {"bar": "missed, with an error in a change of 1.18 J/m², against a bar of 0.45 and 1.44 for predicting no change", "least_change_taken_as_resolved": "1.45 J/m²"}, "contact potential": {"bar": "missed, with an error in a change of 0.41 eV, against a bar of 0.30 and 0.82 for predicting no change", "least_change_taken_as_resolved": "0.45 eV"}}}, "known_limit": "Where our DFT code holds a lanthanide's 4f shell in the core, it uses pslibrary's PAW files with an added f projector. That projector was set by agreement with VASP, so a repeat in VASP isn't wholly independent.", "warnings": ["The 4f electrons of Er are held in the core, as for a trivalent atom, by pslibrary's PAW files with an added f projector that was set by agreement with VASP.", "Nothing tests how far the two crystals would react in time, or whether this interface could be grown. Other faces, endings or oxygen contents can give very different values."], "caution": "Some of these results are doubtful; see the notes after them.", "substrate": {"formula": "TaO2", "space_group": "P4_2/mnm", "lattice_lengths_A": [4.948, 4.948, 2.853], "face": "(110)", "cells_in_the_ending": 1, "outer_planes_before_relaxing": "O, Ta₂O₂ at 1.5 Å", "on_the_relaxed_bare_face": "each element's outermost atom lies at a depth of 0.0 Å for O and 1.2 Å for Ta", "bare_work_function_eV": 3.63}, "film": {"formula": "ErAs", "space_group": "Fm-3m", "lattice_lengths_A": [5.739, 5.739, 5.739], "face": "(100)", "cells_in_the_ending": 1, "outer_planes_before_relaxing": "ErAs, ErAs at 2.9 Å", "on_the_relaxed_bare_face": "each element's outermost atom lies at a depth of 0.0 Å for As and 0.2 Å for Er", "note": "The lattice lengths are the unstrained crystal's, and the bare levels the strained film's.", "bare_work_function_eV": 4.08}, "fit": "5 cells of ErAs(100) on 4 of TaO₂(110), with [001] along [001], in 79.9 Å² and 146 atoms; the film is strained by −0.5% and −2.5% in the plane and +0.6% along its normal", "values": {"work_of_separation_J_per_m2": 1.28, "shortest_distance_across_A": 2.23, "contact_potential_eV": 0.45}, "standard_errors": {}, "definitions": {"work_of_separation_J_per_m2": "The energy to part the interface into two relaxed slabs, with the film still strained.", "shortest_distance_across_A": "The shortest distance between an atom of the substrate and one of the film.", "contact_potential_eV": "The film's work function less the substrate's, on the bare faces that join."}, "search": ["the learned potential PET-MAD, with D3's dispersion, relaxed 32 placings, and has a work of separation of 1.19 J/m² for this one", "TaO₂ ends, before relaxing and in one cell of its face, in O, Ta₂O₂ at 1.5 Å", "ErAs ends, before relaxing and in one cell of its face, in ErAs, ErAs at 2.9 Å", "the potential has no spin, and was given Y in place of Er"], "other_endings": [], "bonding": "shortest distance across 2.23 Å (Er–O, the film's atom first); contacts within 1.17 times their covalent radii and 0.7 Å of both atoms' shortest: Er–O 7.5 per nm² at 2.23–2.55 Å, As–Ta 7.5 per nm² at 2.77–3.37 Å", "structure": {"cell_A": [[-5.707, 0.0, 0.0], [-2.853, -13.995, 0.0], [0.0, 0.0, 40.32]], "symbols": "O Ta Ta O O O O Ta Ta O O O O Ta Ta O O O O Ta Ta O O O O Ta Ta O O O O Ta Ta O O O O Ta Ta O O O O Ta Ta O O O O Ta Ta O O O O Ta Ta O O O O Ta Ta O O O O Ta Ta O O O O Ta Ta O O O O Ta Ta O O O O Ta Ta O O O O Ta Ta O O O Er As Er As Er As Er As Er As Er As Er As Er As Er As Er As Er As Er As Er As Er As Er As Er As Er As Er As Er As Er As Er As Er As Er As Er As Er As", "substrate_atoms": 96, "positions_from_the_learned_potential_A": [[-5.7, -6.99, 6.82], [-5.7, -3.51, 8.39], [-4.27, -7.01, 8.07], [-4.27, -4.92, 7.95], [-4.27, -2.1, 7.94], [-5.7, -7.01, 9.56], [-5.71, -3.5, 10.24], [-5.71, -7.0, 11.7], [-4.28, -3.5, 11.78], [-4.28, -1.51, 11.65], [-4.28, -5.49, 11.64], [-5.71, -3.5, 13.23], [-5.71, -7.0, 13.73], [-5.8, -3.51, 15.27], [-4.36, -6.93, 15.27], [-4.26, -4.93, 15.21], [-4.27, -2.05, 15.16], [-5.71, -7.02, 16.85], [-5.39, -3.47, 17.24], [-5.84, -6.97, 18.84], [-4.27, -3.3, 18.99], [-4.28, -1.31, 18.96], [-4.25, -5.6, 19.22], [-5.96, -3.46, 19.74], [-2.85, -6.99, 6.82], [-2.84, -3.51, 8.39], [-7.13, -7.01, 8.07], [-1.42, -4.92, 7.95], [-1.42, -2.1, 7.94], [-2.85, -7.01, 9.56], [-2.85, -3.5, 10.24], [-2.85, -7.0, 11.7], [-1.42, -3.5, 11.78], [-1.43, -1.51, 11.65], [-1.43, -5.49, 11.64], [-2.85, -3.5, 13.23], [-2.85, -7.0, 13.73], [-2.74, -3.5, 15.27], [-7.04, -7.07, 15.26], [-1.45, -5.1, 15.17], [-1.38, -1.94, 15.11], [-2.84, -7.04, 16.76], [-3.14, -3.46, 17.24], [-2.74, -6.98, 18.71], [-1.41, -3.52, 18.09], [-1.4, -1.52, 18.22], [-1.43, -5.46, 18.33], [-2.57, -3.4, 19.74], [-5.7, -13.99, 6.82], [-5.7, -10.5, 8.39], [-1.42, -0.01, 8.07], [-4.27, -11.92, 7.95], [-4.27, -9.1, 7.94], [-2.85, -0.01, 9.56], [-5.71, -10.49, 10.24], [-2.85, -0.0, 11.7], [-4.28, -10.5, 11.78], [-4.28, -8.5, 11.65], [-4.28, -12.49, 11.64], [-5.71, -10.5, 13.23], [-5.71, -14.0, 13.73], [-5.6, -10.5, 15.28], [-1.54, -0.0, 15.22], [-4.24, -12.05, 15.13], [-4.26, -8.9, 15.19], [-2.96, -0.01, 16.72], [-5.99, -10.46, 17.26], [-5.51, -13.97, 18.65], [-4.28, -10.32, 18.16], [-4.3, -8.38, 18.53], [-4.28, -12.4, 18.25], [-5.45, -10.57, 19.77], [-8.56, -13.99, 6.82], [-2.84, -10.5, 8.39], [-4.27, -0.01, 8.07], [-7.13, -11.92, 7.95], [-7.13, -9.1, 7.94], [-5.7, -0.01, 9.56], [-2.85, -10.49, 10.24], [-5.71, -0.0, 11.7], [-7.13, -10.5, 11.78], [-7.13, -8.5, 11.65], [-7.14, -12.49, 11.64], [-2.85, -10.5, 13.23], [-2.85, -14.0, 13.73], [-2.95, -10.49, 15.27], [-4.24, -0.01, 15.18], [-7.11, -11.95, 15.19], [-7.12, -9.07, 15.19], [-8.52, -13.98, 16.6], [-2.58, -10.47, 17.26], [-3.0, -13.96, 18.55], [-7.14, -10.69, 18.98], [-7.15, -8.55, 19.22], [-7.13, -12.66, 18.88], [-3.12, -10.58, 19.77], [-4.27, -5.74, 33.34], [-1.41, -5.74, 33.5], [-1.41, -5.74, 30.53], [-4.27, -5.74, 30.5], [-4.27, -5.75, 27.6], [-1.41, -5.75, 27.6], [-1.41, -5.75, 24.69], [-4.26, -5.74, 24.66], [-4.25, -5.7, 21.78], [-1.4, -5.9, 21.38], [-7.12, -8.54, 33.34], [-4.27, -8.54, 33.5], [-4.27, -8.54, 30.53], [-7.12, -8.54, 30.5], [-7.12, -8.55, 27.6], [-4.27, -8.55, 27.6], [-4.28, -8.54, 24.67], [-7.13, -8.53, 24.67], [-7.15, -8.63, 21.81], [-4.29, -8.41, 21.76], [-4.27, -0.15, 33.34], [-1.41, -0.15, 33.5], [-1.41, -0.15, 30.53], [-4.27, -0.15, 30.5], [-4.27, -0.15, 27.6], [-1.41, -0.15, 27.6], [-1.42, -0.15, 24.77], [-4.27, -0.15, 24.66], [-4.26, -0.16, 21.85], [-1.39, -0.13, 21.1], [-4.27, -11.34, 33.34], [-7.12, -11.34, 33.5], [-7.12, -11.34, 30.53], [-4.27, -11.34, 30.5], [-4.27, -11.35, 27.6], [-7.12, -11.35, 27.6], [-7.12, -11.34, 24.73], [-4.27, -11.35, 24.64], [-4.28, -11.23, 21.65], [-7.13, -11.41, 21.97], [-1.42, -2.94, 33.34], [-4.27, -2.94, 33.5], [-4.27, -2.95, 30.53], [-1.41, -2.94, 30.5], [-1.41, -2.95, 27.6], [-4.27, -2.95, 27.6], [-4.27, -2.95, 24.73], [-1.41, -2.95, 24.63], [-1.41, -3.03, 21.66], [-4.26, -2.91, 21.98]], "relaxed_positions_A": [[-5.7, -6.99, 6.82], [-5.7, -3.51, 8.39], [-4.27, -7.01, 8.07], [-4.27, -4.92, 7.95], [-4.27, -2.1, 7.94], [-5.7, -7.01, 9.56], [-5.71, -3.5, 10.24], [-5.71, -7.0, 11.7], [-4.28, -3.5, 11.78], [-4.28, -1.51, 11.65], [-4.28, -5.49, 11.64], [-5.71, -3.5, 13.23], [-5.71, -7.0, 13.73], [-5.79, -3.52, 15.31], [-4.36, -6.94, 15.25], [-4.24, -4.97, 15.2], [-4.3, -2.03, 15.2], [-5.73, -7.02, 16.86], [-5.38, -3.55, 17.28], [-5.8, -6.99, 18.84], [-4.26, -3.3, 19.04], [-4.27, -1.37, 18.9], [-4.24, -5.61, 19.27], [-5.96, -3.5, 19.76], [-2.85, -6.99, 6.82], [-2.84, -3.51, 8.39], [-7.13, -7.01, 8.07], [-1.42, -4.92, 7.95], [-1.42, -2.1, 7.94], [-2.85, -7.01, 9.56], [-2.85, -3.5, 10.24], [-2.85, -7.0, 11.7], [-1.42, -3.5, 11.78], [-1.43, -1.51, 11.65], [-1.43, -5.49, 11.64], [-2.85, -3.5, 13.23], [-2.85, -7.0, 13.73], [-2.74, -3.49, 15.31], [-7.04, -7.06, 15.24], [-1.48, -5.1, 15.15], [-1.37, -1.94, 15.09], [-2.84, -7.03, 16.76], [-3.14, -3.5, 17.28], [-2.77, -6.99, 18.69], [-1.4, -3.54, 18.09], [-1.4, -1.57, 18.31], [-1.42, -5.48, 18.38], [-2.55, -3.48, 19.76], [-5.7, -13.99, 6.82], [-5.7, -10.5, 8.39], [-1.42, -0.01, 8.07], [-4.27, -11.92, 7.95], [-4.27, -9.1, 7.94], [-2.85, -0.01, 9.56], [-5.71, -10.49, 10.24], [-2.85, -0.0, 11.7], [-4.28, -10.5, 11.78], [-4.28, -8.5, 11.65], [-4.28, -12.49, 11.64], [-5.71, -10.5, 13.23], [-5.71, -14.0, 13.73], [-5.61, -10.5, 15.32], [-1.53, -0.01, 15.22], [-4.26, -12.05, 15.1], [-4.24, -8.9, 15.14], [-2.92, -0.02, 16.75], [-6.0, -10.46, 17.29], [-5.5, -13.98, 18.71], [-4.28, -10.35, 18.13], [-4.3, -8.41, 18.49], [-4.27, -12.39, 18.34], [-5.44, -10.51, 19.79], [-8.56, -13.99, 6.82], [-2.84, -10.5, 8.39], [-4.27, -0.01, 8.07], [-7.13, -11.92, 7.95], [-7.13, -9.1, 7.94], [-5.7, -0.01, 9.56], [-2.85, -10.49, 10.24], [-5.71, -0.0, 11.7], [-7.13, -10.5, 11.78], [-7.13, -8.5, 11.65], [-7.14, -12.49, 11.64], [-2.85, -10.5, 13.23], [-2.85, -14.0, 13.73], [-2.94, -10.5, 15.32], [-4.22, -0.01, 15.2], [-7.13, -11.97, 15.22], [-7.14, -9.04, 15.19], [-8.54, -13.99, 16.63], [-2.56, -10.43, 17.3], [-2.99, -13.98, 18.58], [-7.14, -10.72, 19.04], [-7.16, -8.5, 19.25], [-7.12, -12.63, 18.84], [-3.12, -10.52, 19.79], [-4.26, -5.7, 33.26], [-1.41, -5.7, 33.42], [-1.4, -5.7, 30.44], [-4.26, -5.7, 30.41], [-4.26, -5.71, 27.52], [-1.41, -5.71, 27.52], [-1.4, -5.71, 24.63], [-4.25, -5.7, 24.64], [-4.24, -5.65, 21.77], [-1.39, -5.85, 21.54], [-7.12, -8.5, 33.26], [-4.26, -8.5, 33.42], [-4.26, -8.5, 30.44], [-7.11, -8.5, 30.41], [-7.11, -8.5, 27.52], [-4.26, -8.5, 27.52], [-4.27, -8.5, 24.64], [-7.12, -8.5, 24.64], [-7.14, -8.57, 21.8], [-4.29, -8.36, 21.75], [-4.26, -0.1, 33.26], [-1.41, -0.1, 33.42], [-1.4, -0.1, 30.44], [-4.26, -0.1, 30.41], [-4.26, -0.11, 27.52], [-1.41, -0.11, 27.52], [-1.41, -0.11, 24.7], [-4.26, -0.11, 24.64], [-4.24, -0.12, 21.84], [-1.38, -0.09, 21.16], [-4.26, -11.3, 33.26], [-7.11, -11.3, 33.42], [-7.11, -11.3, 30.44], [-4.26, -11.3, 30.41], [-4.26, -11.3, 27.52], [-7.11, -11.3, 27.52], [-7.12, -11.3, 24.69], [-4.26, -11.31, 24.62], [-4.28, -11.17, 21.61], [-7.13, -11.38, 21.95], [-1.41, -2.9, 33.26], [-4.26, -2.9, 33.42], [-4.26, -2.9, 30.44], [-1.41, -2.9, 30.41], [-1.41, -2.91, 27.52], [-4.26, -2.91, 27.52], [-4.26, -2.92, 24.69], [-1.4, -2.91, 24.61], [-1.4, -3.0, 21.62], [-4.25, -2.86, 21.97]], "largest_force_eV_per_A": 0.111}, "notes_on_the_results": {"warnings": ["ErAs has few states at its Fermi level, which its faces, strain or doping can therefore move, and it's calculated without spin–orbit coupling."]}, "run_times": ["structure search with the learned potential PET-MAD and D3 (146 atoms): 392 s on 16 vCPUs (AMD EPYC).", "r²SCAN+rVV10 relaxation of a slab in our DFT code, 3 runs (50 to 146 atoms): 120 to 1,313 s each on 16 vCPUs (Intel Xeon).", "r²SCAN+rVV10 single point of a slab in our DFT code (146 atoms): 640 s on 60 vCPUs (Intel Xeon).", "r²SCAN+rVV10 single point of a slab in our DFT code, 2 runs (50 to 96 atoms): 215 to 475 s each on 16 vCPUs (Intel Xeon)."]}